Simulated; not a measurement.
{"formula": "NpCr2Si2C", "space_group": "P4/mmm", "property": "relaxed structure and formation energy", "method": {"name": "r²SCAN", "program": "dft", "known_error": "On compounds of Pa to Cm in our tests, with or without rVV10, it missed over 50 measured formation enthalpies by 0.07 to 0.08 eV per atom and 147 volumes by 2.2% on average."}, "notes": ["A learned potential took the relaxation's first steps, and DFT finished it. No distortion of lower symmetry was looked for, except any that an order of spins or orbitals brings, so the crystal may be unstable against one.", "The values with spin–orbit coupling rest on a further run, with no atom moved and the spins started along c. All the others leave it out. With Pa to Cm we haven't tested the coupling's effect on the formation energy against measurement, and it can differ much between functionals and between programs.", "The hull is built from a list of measured and predicted phases of these elements, in the same method. Most of those were relaxed by a learned potential and then loosely by DFT, which in a few left the potential's cell as it was.", "In our tests the cohesive energies of 22 transition metals missed by 0.4 eV per atom on average, and a compound carries its elements' errors in proportion.", "In our tests the cohesive energies of Th to Cm missed by up to 1 eV per atom.", "The states at the Fermi level are averaged over about 0.1 eV.", "Our list of phases has no other structure of this formula, so none was compared.", "r²SCAN puts the magnetic metals Cr, Fe and Co too low in energy beside many of their compounds, so one that has been made can seem unstable, most of all where that element is among its competing phases. In our tests, the formation energies of CoSb, Co₂P, Zr₂Co, HfCo₂, FeGe, FeSi and Cr₃Si lay about 0.1 to 0.2 eV per atom above measured ones, but those of Pt's alloys with Cr or Fe (CrPt₃, FePt, FePt₃ and Fe₃Pt) lay about as far below.", "A partly filled 5f shell has several states in r²SCAN, and a calculation can end in one that is up to 0.1 eV per atom above the lowest, with another gap and another ranking of the magnetic orders. In our tests, r²SCAN's volumes for metals with moments on uranium, plutonium or americium ran from 6% too small to 15% too large.", "The moments on neptunium are the spins alone, without the orbital moment, which opposes the spin and is usually as large or larger. The real moments on neptunium, and their order, may be quite different, and in many such metals they vanish.", "Neptunium has no stable isotope, so this crystal is radioactive.", "DFT can miss strong correlation in the 5f bands of neptunium, so the real states at the Fermi level may be quite different.", "r²SCAN can give a metal moments that are too large, or that the real one lacks, and can choose the wrong order."], "values": {"formation_energy_eV_per_atom": -0.394, "energy_above_hull_meV_per_atom": 0, "cohesive_energy_eV_per_atom": 5.11, "band_gap_eV": 0.0, "states_at_fermi_level_per_eV_per_atom": 0.35, "unenhanced_sommerfeld_coefficient_mJ_per_K2_per_mol_of_atoms": 0.83, "density_g_per_cm3": 8.03, "volume_Å3_per_atom": 14.11, "magnetic_order": "ferromagnetic", "kind_of_order_is_decided_in_this_method": true, "net_moment_μB_per_formula_unit": 7.22, "formation_energy_with_spin_orbit_eV_per_atom": -0.382, "band_gap_with_spin_orbit_eV": 0.0, "states_at_fermi_level_with_spin_orbit_per_eV_per_atom": 0.39, "dimensions_of_bonding": 3, "is_polar": false, "nearest_neighbours_Å": {"Cr–C": 1.97, "Si–Si": 2.39, "Np–C": 2.72}, "neighbours": {"Np": "2 C at 2.72 Å (180° apart), 8 Si at 3.04 Å and 8 Cr at 3.36 Å", "Cr": "2 C at 1.97 Å (180° apart), 4 Si at 2.49 Å, 4 Cr at 2.79 Å and 4 Np at 3.36 Å", "Si": "1 Si at 2.39 Å, 4 Cr at 2.49 Å and 4 Np at 3.04 Å", "C": "4 Cr at 1.97 Å and 2 Np at 2.72 Å [CCr₄Np₂ octahedron]"}, "shortest_distances_of_other_pairs_Å": {"Np–Np": 3.95}, "lowest_mixture_of_other_formulas": [{"formula": "NpCr2Si2", "space_group": "I4/mmm", "share_of_atoms": 0.658, "formation_energy_eV_per_atom": -0.407, "structure_is_from": "the Materials Project"}, {"formula": "NpCr4C4", "space_group": "I4/m", "share_of_atoms": 0.158, "formation_energy_eV_per_atom": -0.138, "structure_is_by_analogy": true}, {"formula": "SiC", "space_group": "P6_3mc", "share_of_atoms": 0.14, "formation_energy_eV_per_atom": -0.3, "structure_is_from": "the Materials Project"}, {"formula": "Np2C3", "space_group": "I-43d", "share_of_atoms": 0.044, "formation_energy_eV_per_atom": -0.304, "structure_is_from": "the Materials Project"}]}, "structure": {"cell": {"a": 3.946, "c": 5.437}, "sites": [["Np", "1a", 0, 0, 0], ["Cr", "2e", 0, 0.5, 0.5], ["Si", "2h", 0.5, 0.5, 0.2198], ["C", "1b", 0, 0, 0.5]], "relaxed_in": "r²SCAN", "before_relaxation": {"source": "a calculated one, made by putting other elements into a structure from the Materials Project or the Crystallography Open Database and relaxing it with the learned potential PET-OMat", "left_out_as_compressed": true, "compared_with": "the relaxed cell, which is over 3% larger"}}, "notes_on_the_results": {"notes": ["The formation energy is relative to α-Np, antiferromagnetic bcc Cr, diamond Si and graphite."]}, "run_times": {"relaxation_and_ground_state": ["r²SCAN single point, 26 runs (spin-polarised): from 23 s (6 atoms, 108 k-points) to 6.5 min (6 atoms, 490 k-points, light settings) on 4 vCPUs (Intel Xeon), summing to 41 min.", "r²SCAN single point, 5 runs (12 atoms, spin-polarised): from 14 s (245 k-points, light settings) to 1.8 min (560 k-points) on 16 vCPUs, summing to 3.5 min.", "r²SCAN relaxation, 8 runs (spin-polarised): from 26 s (6 atoms, 490 k-points, 5 steps) to 5.4 min (12 atoms, 245 k-points, 9 steps) on 16 vCPUs, summing to 20 min.", "r²SCAN single point with band energies (6 atoms, 972 k-points, bands at 224 k-points, spin-polarised): 33 s on 16 vCPUs (Intel Xeon).", "r²SCAN single point with density of states (6 atoms, 216 k-points, 1,728-point k-mesh for the density of states, spin-polarised): 39 s on 4 vCPUs (Intel Xeon).", "r²SCAN+SOC single point with density of states (6 atoms, 216 k-points, 1,728-point k-mesh for the density of states): 52 s on 16 vCPUs (Intel Xeon).", "Together these used 9.5 vCPU-hours."]}}